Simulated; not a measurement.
{"formula": "C10H8CoN6O4S2", "space_group": "P-1", "property": "phonon spectrum", "method": {"name": "harmonic phonons by finite displacements in r²SCAN+rVV10", "program": "The DFT code for the forces and phonopy 4.13 for the interpolation, with our own scripts for the force constants and sums", "known_error": "In our tests of r²SCAN on magnetic insulators, mostly with a U, the highest optical frequency at Γ, without any longitudinal shift, was typically 1% from the measured one and at worst 35% (17 crystals), and the entropy, which lacks the spins' part, up to 22% too low (4)."}, "notes": ["The force constants are from frozen waves at 8 distinct wavevectors, on a superlattice that is at least 13 Å across.", "The LO–TO splitting is from Born charges and ε∞ found by perturbation theory with PBEsol+U, on the crystal as relaxed in PBEsol+U, with a U of 3.32 eV on Co, so the longitudinal modes and the highest frequency are less sure than the rest.", "The optical frequencies at Γ are without the shift of the longitudinal modes.", "The sums over the modes are given whether or not the crystal survives to each temperature, and leave out anharmonicity, thermal expansion and the spins' part.", "An instability between the calculated wavevectors could be missed, as could a weak one to a uniform strain.", "The Debye temperature is that of a Debye spectrum with the same mean frequency, and can lie far from the usual one, which rests on the sound waves.", "Wavevectors q are in the reciprocal axes of the conventional cell.", "The remaining notes are on the crystal's structure and ground state.", "Without a U, the gap in r²SCAN+rVV10 of a compound with moments on an open d shell can be several times too narrow.", "r²SCAN+rVV10 can choose the wrong magnetic order, or give one to a crystal that really has none."], "caution": "Some of these results are doubtful; see the notes after them.", "structure": {"cell": {"a": 6.831, "b": 6.985, "c": 7.998, "alpha": 83.85, "beta": 65.76, "gamma": 75.52}, "sites": [["Co", "1a", 0, 0, 0], ["C", "2i", 0.1689, 0.2953, 0.6756], ["C", "2i", 0.1898, 0.9072, 0.5187], ["C", "2i", 0.1962, 1.0053, 0.3597], ["C", "2i", 0.3402, 0.5448, 0.9332], ["C", "2i", 0.4261, 0.3526, 0.9655], ["O", "2i", 0.0121, 0.181, 0.1867], ["O", "2i", 0.3375, 0.8769, 0.9367], ["N", "2i", 0.0064, 0.0957, 0.3411], ["N", "2i", 0.0874, 0.2102, 0.8132], ["N", "2i", 0.4145, 0.6924, 0.9681], ["H", "2i", 0.2159, 0.5877, 0.8771], ["H", "2i", 0.3361, 0.8318, 0.5414], ["H", "2i", 0.3479, 0.0172, 0.2449], ["H", "2i", 0.3681, 0.2308, 0.9436], ["S", "2i", 0.2848, 0.4081, 0.4873]], "relaxed_in": "r²SCAN+rVV10", "starting_structure": "a measured one from the Crystallography Open Database"}, "values": {"has_imaginary_modes": false, "highest_frequency_cm-1": 3229, "optical_frequencies_at_gamma_cm-1": [58, 69, 86, 96, 109, 111, 119, 121, 130, 134, 143, 146, 172, 173, 187, 190, 196, 201, 208, 220, 251, 251, 301, 325, 400, 424, 424, 437, 444, 466, 469, 475, 486, 486, 513, 517, 522, 545, 550, 564, 692, 702, 715, 717, 814, 822, 835, 855, 858, 859, 866, 876, 896, 902, 951, 957, 968, 971, 1070, 1077, 1114, 1127, 1196, 1208, 1249, 1269, 1275, 1283, 1294, 1300, 1338, 1349, 1476, 1492, 1514, 1518, 1525, 1528, 1663, 1671, 2087, 2099, 3155, 3155, 3202, 3204, 3205, 3207, 3225, 3226], "highest_longitudinal_frequency_at_gamma_cm-1": 3228, "frequencies_at_zone_boundary_cm-1": {"q = (0, 1/2, 0)": [30, 53, 55, 68, 75, 84, 90, 93, 107, 121, 124, 127, 137, 145, 151, 156, 165, 180, 184, 198, 207, 223, 226, 230, 260, 304, 331, 406, 424, 425, 437, 442, 458, 472, 472, 485, 488, 516, 520, 520, 550, 552, 562, 694, 698, 714, 718, 823, 826, 839, 847, 856, 862, 874, 875, 898, 902, 953, 957, 968, 970, 1072, 1078, 1118, 1127, 1196, 1208, 1256, 1261, 1273, 1282, 1298, 1299, 1339, 1348, 1488, 1492, 1514, 1518, 1524, 1528, 1663, 1672, 2087, 2102, 3155, 3156, 3203, 3205, 3205, 3206, 3224, 3228], "q = (0, 0, 1/2)": [31, 39, 48, 59, 75, 83, 94, 103, 114, 116, 126, 130, 132, 133, 149, 152, 164, 183, 194, 205, 205, 223, 226, 258, 264, 292, 312, 399, 424, 434, 437, 445, 465, 473, 473, 484, 488, 515, 520, 524, 545, 555, 558, 694, 700, 715, 717, 814, 829, 842, 846, 858, 862, 869, 878, 896, 903, 951, 956, 967, 972, 1071, 1079, 1114, 1127, 1197, 1207, 1256, 1271, 1274, 1283, 1294, 1304, 1339, 1349, 1477, 1496, 1514, 1518, 1525, 1528, 1664, 1671, 2098, 2104, 3155, 3155, 3203, 3203, 3206, 3207, 3225, 3226], "q = (1/2, 1/2, 0)": [36, 59, 72, 74, 76, 81, 89, 92, 102, 108, 117, 128, 129, 142, 143, 169, 175, 189, 195, 197, 200, 205, 224, 246, 248, 302, 327, 402, 421, 427, 436, 446, 469, 473, 474, 485, 488, 513, 516, 524, 545, 553, 565, 694, 699, 714, 718, 818, 824, 832, 852, 858, 860, 868, 881, 897, 903, 952, 957, 968, 972, 1071, 1077, 1119, 1128, 1196, 1208, 1249, 1264, 1273, 1283, 1289, 1304, 1338, 1349, 1483, 1493, 1514, 1519, 1524, 1528, 1661, 1675, 2090, 2104, 3155, 3157, 3203, 3204, 3205, 3207, 3224, 3229], "q = (1/2, 0, 1/2)": [38, 48, 60, 62, 77, 81, 86, 105, 107, 122, 123, 132, 133, 141, 147, 149, 156, 169, 190, 208, 218, 225, 242, 243, 263, 296, 308, 404, 422, 434, 437, 445, 459, 472, 473, 485, 487, 518, 522, 524, 552, 552, 562, 696, 702, 715, 717, 813, 828, 831, 849, 857, 860, 866, 883, 897, 903, 952, 956, 966, 973, 1070, 1078, 1114, 1127, 1197, 1209, 1252, 1271, 1277, 1282, 1294, 1300, 1338, 1349, 1476, 1498, 1514, 1518, 1526, 1528, 1661, 1670, 2091, 2094, 3154, 3159, 3202, 3204, 3206, 3209, 3225, 3227], "q = (1/2, 1/2, 1/2)": [44, 55, 57, 72, 77, 83, 91, 100, 103, 115, 120, 125, 131, 139, 145, 149, 165, 184, 193, 200, 203, 223, 231, 246, 260, 301, 309, 402, 423, 435, 437, 442, 470, 471, 475, 484, 487, 515, 520, 524, 545, 555, 561, 695, 698, 714, 717, 820, 823, 835, 846, 857, 860, 873, 880, 898, 903, 952, 956, 966, 972, 1071, 1078, 1119, 1127, 1198, 1207, 1252, 1263, 1274, 1282, 1296, 1300, 1338, 1348, 1483, 1494, 1514, 1518, 1524, 1529, 1662, 1671, 2088, 2098, 3155, 3156, 3204, 3204, 3205, 3207, 3224, 3229], "q = (1/2, 0, 0)": [48, 49, 54, 65, 80, 85, 88, 99, 106, 109, 123, 130, 137, 142, 150, 161, 163, 179, 186, 195, 210, 224, 228, 238, 262, 303, 324, 405, 423, 428, 439, 443, 460, 470, 475, 485, 486, 516, 519, 521, 551, 554, 563, 694, 701, 714, 717, 816, 822, 836, 844, 857, 860, 874, 879, 897, 903, 953, 954, 967, 973, 1071, 1078, 1114, 1127, 1196, 1207, 1258, 1262, 1274, 1283, 1295, 1300, 1338, 1348, 1480, 1492, 1515, 1518, 1526, 1528, 1664, 1670, 2090, 2097, 3154, 3160, 3204, 3204, 3205, 3207, 3226, 3226], "q = (0, 1/2, 1/2)": [52, 61, 62, 67, 75, 88, 96, 98, 111, 116, 124, 127, 132, 139, 151, 154, 160, 163, 188, 210, 216, 223, 234, 240, 260, 303, 308, 406, 422, 433, 438, 445, 458, 470, 474, 485, 487, 516, 521, 526, 550, 551, 560, 693, 699, 714, 719, 814, 831, 840, 853, 859, 860, 861, 881, 899, 903, 953, 956, 968, 971, 1071, 1078, 1116, 1128, 1196, 1208, 1250, 1267, 1273, 1282, 1290, 1306, 1338, 1350, 1480, 1498, 1514, 1518, 1524, 1528, 1662, 1672, 2091, 2102, 3155, 3156, 3204, 3204, 3205, 3206, 3224, 3228]}, "dispersion_cm-1": {"(ζ, 0, 0)": {"ζ = 0": [0, 0, 0, 60, 69, 87, 96, 109, 111, 119, 121, 130, 134, 143, 146, 172, 173, "…", 3204, 3206, 3207, 3226, 3226], "ζ = 1/4*": [26, 31, 50, 65, 75, 82, 88, 100, 108, 118, 124, 128, 136, 142, 149, "…", 3204, 3206, 3207, 3226, 3226], "ζ = 1/2": [48, 49, 54, 65, 80, 85, 88, 99, 106, 109, 123, 130, 137, 142, 150, "…", 3204, 3205, 3207, 3226, 3226]}, "(0, ζ, 0)": {"ζ = 0": [0, 0, 0, 58, 69, 87, 96, 109, 111, 119, 121, 130, 134, 143, 147, 172, 173, "…", 3204, 3206, 3207, 3226, 3226], "ζ = 1/4*": [19, 31, 44, 60, 75, 84, 89, 103, 107, 116, 123, 131, 138, 142, 152, "…", 3204, 3206, 3206, 3225, 3227], "ζ = 1/2": [30, 53, 55, 68, 75, 84, 90, 93, 107, 121, 124, 127, 137, 145, 151, "…", 3205, 3205, 3206, 3224, 3228]}, "(0, 0, ζ)": {"ζ = 0": [0, 0, 0, 58, 69, 86, 96, 109, 111, 119, 121, 130, 134, 143, 146, 172, 173, "…", 3204, 3207, 3207, 3225, 3226], "ζ = 1/4*": [20, 20, 47, 55, 72, 77, 97, 107, 113, 119, 122, 127, 133, 137, 147, "…", 3204, 3207, 3207, 3225, 3226], "ζ = 1/2": [31, 39, 48, 59, 75, 83, 94, 103, 114, 116, 126, 130, 132, 133, 149, "…", 3203, 3206, 3207, 3225, 3226]}}, "density_of_states": {"bin_width_cm-1": 200, "percent_of_modes": [21, 8, 17, 4, 15, 5, 10, 6, 2, 0, 2, 0, 0, 0, 0, 2, 6]}, "mean_frequency_cm-1": 930, "mean_frequency_by_element_cm-1": {"Co": 199, "C": 841, "O": 467, "N": 760, "H": 1667, "S": 220}, "debye_temperature_of_the_mean_frequency_K": 1783, "widest_gap_cm-1": 1039, "branch_groups": [{"branches": 25, "range_cm-1": [0, 270], "kinetic_energy_percent": {"C": 28, "N": 22, "S": 19, "O": 17}}, {"branches": 2, "range_cm-1": [292, 340], "kinetic_energy_percent": {"O": 36, "Co": 33, "C": 11, "S": 10}}, {"branches": 1, "range_cm-1": [399, 406], "kinetic_energy_percent": {"C": 38, "O": 34, "N": 22}}, {"branches": 4, "range_cm-1": [421, 446], "kinetic_energy_percent": {"C": 51, "O": 29, "H": 14}}, {"branches": 3, "range_cm-1": [458, 475], "kinetic_energy_percent": {"C": 53, "O": 24, "N": 19}}, {"branches": 2, "range_cm-1": [484, 488], "kinetic_energy_percent": {"C": 71, "N": 24}}, {"branches": 3, "range_cm-1": [513, 526], "kinetic_energy_percent": {"O": 48, "N": 28, "C": 19}}, {"branches": 3, "range_cm-1": [545, 565], "kinetic_energy_percent": {"N": 42, "O": 22, "H": 22, "C": 14}}, {"branches": 2, "range_cm-1": [692, 702], "kinetic_energy_percent": {"C": 81}}, {"branches": 2, "range_cm-1": [714, 719], "kinetic_energy_percent": {"N": 55, "C": 31, "H": 11}}, {"branches": 8, "range_cm-1": [813, 883], "kinetic_energy_percent": {"H": 39, "C": 23, "N": 15, "O": 13}}, {"branches": 2, "range_cm-1": [896, 904], "kinetic_energy_percent": {"C": 74, "O": 17}}, {"branches": 2, "range_cm-1": [951, 958], "kinetic_energy_percent": {"H": 77, "C": 22}}, {"branches": 2, "range_cm-1": [966, 973], "kinetic_energy_percent": {"H": 78, "C": 22}}, {"branches": 2, "range_cm-1": [1070, 1079], "kinetic_energy_percent": {"C": 62, "H": 36}}, {"branches": 1, "range_cm-1": [1113, 1119], "kinetic_energy_percent": {"H": 66, "C": 18, "N": 15}}, {"branches": 1, "range_cm-1": [1126, 1128], "kinetic_energy_percent": {"H": 65, "C": 18, "N": 16}}, {"branches": 1, "range_cm-1": [1195, 1198], "kinetic_energy_percent": {"H": 83, "C": 12}}, {"branches": 1, "range_cm-1": [1207, 1209], "kinetic_energy_percent": {"H": 83, "C": 12}}, {"branches": 6, "range_cm-1": [1249, 1306], "kinetic_energy_percent": {"N": 50, "C": 23, "O": 15, "H": 11}}, {"branches": 1, "range_cm-1": [1338, 1339], "kinetic_energy_percent": {"H": 78, "N": 13}}, {"branches": 1, "range_cm-1": [1348, 1350], "kinetic_energy_percent": {"H": 79, "N": 14}}, {"branches": 2, "range_cm-1": [1476, 1500], "kinetic_energy_percent": {"H": 43, "C": 35, "N": 21}}, {"branches": 4, "range_cm-1": [1514, 1529], "kinetic_energy_percent": {"C": 55, "N": 30, "H": 14}}, {"branches": 2, "range_cm-1": [1661, 1675], "kinetic_energy_percent": {"C": 79, "H": 12}}, {"branches": 2, "range_cm-1": [2086, 2115], "kinetic_energy_percent": {"C": 60, "N": 39}}, {"branches": 2, "range_cm-1": [3154, 3160], "kinetic_energy_percent": {"H": 91}}, {"branches": 4, "range_cm-1": [3202, 3209], "kinetic_energy_percent": {"H": 91}}, {"branches": 2, "range_cm-1": [3224, 3229], "kinetic_energy_percent": {"H": 91}}], "zero_point_energy_meV_per_atom": 172.9, "vibrational_free_energy_meV_per_atom": {"50 K": 173, "100 K": 171, "200 K": 165, "298 K": 154, "600 K": 97, "1000 K": -19}, "vibrational_entropy_J_per_K_mol_atoms": {"50 K": 1.4, "100 K": 4.1, "200 K": 8.7, "298 K": 12.7, "600 K": 22.8, "1000 K": 32.6}, "isochoric_heat_capacity_J_per_K_mol_atoms": {"50 K": 2.5, "100 K": 5.1, "200 K": 8.7, "298 K": 11.5, "600 K": 17.3, "1000 K": 20.7}, "isochoric_specific_heat_at_298_K_J_per_g_K": 0.893, "mean_on_site_force_constant_N_per_m": {"Co": 177, "C": 812, "O": 314, "N": 743, "H": 230, "S": 227}, "rms_displacement_along_one_axis_at_298_K_Å": null, "rms_displacement_along_one_axis_at_0_K_Å": null, "rms_displacement_by_axis_at_298_K_Å": null}, "ground_state": {"method": "r²SCAN+rVV10", "program": "dft", "energy_above_hull_meV_per_atom": 480, "magnetic_order": "antiferromagnetic"}, "notes_on_the_results": {"notes": ["No mode is imaginary at the wavevectors that were calculated. Between them the interpolation dips to 11i cm⁻¹ in a few modes, which is probably its own error.", "The zone's boundary is listed only where a wave doubles the cell. The softest mode there has 23% of its kinetic energy on S, 20% on Co, 19% on C, 18% on N and 18% on O.", "The displacements are unsettled and may be far off, and the sums at 50 to 200 K are less sure than the rest, since they rest on the longest waves, which the interpolation makes too soft.", "The forces are those of its calculated antiferromagnetic order at 0 K.", "The dispersion's lines are in the reciprocal axes of the conventional cell, and run from Γ up to the wave that doubles the primitive cell. A point with * is interpolated, which is least sure for the lowest branches, and can make a real mode imaginary. At ζ = 0 the longitudinal modes have their shift for that direction. Here the interpolation may well make the lowest modes too soft. Only the lowest and the highest modes are listed, and … stands for the rest."]}, "run_times": {"this_property": ["r²SCAN+rVV10 single point, 433 runs (spin-polarised): from 2.2 min (62 atoms, 96 k-points) to 11 min (124 atoms, 48 k-points) on 16 vCPUs (AMD EPYC), summing to 39 h.", "PBEsol+U single point, 2 runs (62 atoms, 18 k-points, spin-polarised): 13 to 23 s each on 16 vCPUs (AMD EPYC).", "PBEsol+U search for the lowest filling of the orbitals (62 atoms, 6 k-points, spin-polarised, light settings): 48 s on 16 vCPUs (AMD EPYC).", "PBEsol+U relaxation, 3 runs (62 atoms, spin-polarised): from 22 s (18 k-points, 2 steps) to 79 s (18 k-points, 14 steps) on 16 vCPUs (AMD EPYC), summing to 2.9 min.", "PBEsol+U single point with band energies, 3 runs (62 atoms, 72 k-points, spin-polarised): from 56 s (bands at 15 k-points) to 95 s (bands at 87 k-points) on 16 vCPUs (AMD EPYC), summing to 4.0 min.", "PBEsol+U DFPT permittivity and Born charges with their ground state (62 atoms, 36 k-points, further k-points of its own for the field's response, spin-polarised): 17 min on 16 vCPUs (AMD EPYC).", "phonopy, phonon spectrum and thermal properties from given force constants (31 atoms): 17 s on 4 vCPUs (AMD EPYC).", "phonopy, phonon density of states from given force constants (31 atoms): 7 s on 4 vCPUs (AMD EPYC).", "phonopy, phonon dispersion from given force constants (31 atoms): 1 s on 4 vCPUs (AMD EPYC).", "Together these used 625 vCPU-hours."]}}